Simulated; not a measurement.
{"formula": "CuTi(PO4)2", "space_group": "P1", "property": "electric field gradients and quadrupole couplings", "method": {"name": "r²SCAN+U (U = 3 eV on Cu and 1.4 eV on Ti)", "program": "dft", "known_error": "In our tests on 74 crystals, none a known magnet or with a U, 83 quadrupole couplings lay typically 10% from the measured ones, but small ones can be far off, and in four salts with nearly degenerate d orbitals Fe's Mössbauer splittings were mostly 1.6 to 3 times too large."}, "notes": ["The gradients are for atoms at rest. Vzz is the tensor's principal value of largest size. A coupling is the size of eQVzz/h, for the isotope's tabulated quadrupole moment Q (Stone, IAEA, INDC(NDS)-0833, 2021). A site's number counts its element's sites in the structure's order.", "The gradients are those of the magnetic state, whose order, uneven filling of the orbitals or slight distortion can give a site a gradient or an asymmetry that the structure's symmetry forbids. Where it makes a site's atoms differ, the largest is given. An NQR line leaves out the hyperfine field of that order, which would split it.", "The remaining notes are on the crystal's structure and ground state.", "In our tests on ten oxides and oxychlorides of divalent Cu, the gap in r²SCAN with a U missed measured ones by 0.4 eV on average, and was from 1.0 too narrow to 0.4 too wide.", "r²SCAN+U can choose the wrong magnetic order, or give one to a crystal that really has none.", "With a U, an order of the d orbitals can distort a crystal far more than it really does."], "caution": "Some of these results are doubtful; see the notes after them.", "values": {"sites": {"Cu1": {"Vzz_1e21_V_per_m2": -24.6, "asymmetry": 0.1, "Vzz_axis": "at 89° to its shortest bond (to O)", "isotope": "63Cu", "quadrupole_coupling_size_MHz": 131, "highest_NQR_line_MHz": 65.6}, "Cu2": {"Vzz_1e21_V_per_m2": 26.4, "asymmetry": 0.4, "Vzz_axis": "towards a neighbouring O", "isotope": "63Cu", "quadrupole_coupling_size_MHz": 141, "highest_NQR_line_MHz": 72.2}, "Cu3": {"Vzz_1e21_V_per_m2": -22.1, "asymmetry": 0.36, "Vzz_axis": "at 88° to its shortest bond (to O)", "isotope": "63Cu", "quadrupole_coupling_size_MHz": 118, "highest_NQR_line_MHz": 60.1}, "Ti1": {"Vzz_1e21_V_per_m2": -3.84, "asymmetry": 0.17, "isotope": "49Ti", "quadrupole_coupling_size_MHz": 23.0, "highest_NQR_line_MHz": 4.91}, "Ti2": {"Vzz_1e21_V_per_m2": 2.86, "asymmetry": 0.54, "isotope": "49Ti", "quadrupole_coupling_size_MHz": 17.1, "highest_NQR_line_MHz": 3.55}, "Ti3": {"Vzz_1e21_V_per_m2": -4.59, "asymmetry": 0.99, "isotope": "49Ti", "quadrupole_coupling_size_MHz": 27.4, "highest_NQR_line_MHz": 5.26}, "P1": {"Vzz_1e21_V_per_m2": -2.79, "asymmetry": 0.33}, "P2": {"Vzz_1e21_V_per_m2": -2.83, "asymmetry": 0.63}, "P3": {"Vzz_1e21_V_per_m2": -2.77, "asymmetry": 0.54}, "P4": {"Vzz_1e21_V_per_m2": -3.48, "asymmetry": 0.3}, "P5": {"Vzz_1e21_V_per_m2": 2.21, "asymmetry": 0.85}, "P6": {"Vzz_1e21_V_per_m2": -4.12, "asymmetry": 0.12}, "O1": {"Vzz_1e21_V_per_m2": 10.4, "asymmetry": 0.24, "isotope": "17O", "quadrupole_coupling_size_MHz": 6.41, "highest_NQR_line_MHz": 1.9}, "O2": {"Vzz_1e21_V_per_m2": 9.58, "asymmetry": 0.71, "isotope": "17O", "quadrupole_coupling_size_MHz": 5.93, "highest_NQR_line_MHz": 1.64}, "O3": {"Vzz_1e21_V_per_m2": 9.7, "asymmetry": 0.85, "isotope": "17O", "quadrupole_coupling_size_MHz": 6.01, "highest_NQR_line_MHz": 1.63}, "O4": {"Vzz_1e21_V_per_m2": 9.66, "asymmetry": 0.04, "isotope": "17O", "quadrupole_coupling_size_MHz": 5.98, "highest_NQR_line_MHz": 1.79}, "O5": {"Vzz_1e21_V_per_m2": 10.8, "asymmetry": 0.14, "isotope": "17O", "quadrupole_coupling_size_MHz": 6.67, "highest_NQR_line_MHz": 1.99}, "O6": {"Vzz_1e21_V_per_m2": 10.0, "asymmetry": 0.96, "isotope": "17O", "quadrupole_coupling_size_MHz": 6.2, "highest_NQR_line_MHz": 1.65}, "O7": {"Vzz_1e21_V_per_m2": 10.9, "asymmetry": 0.31, "isotope": "17O", "quadrupole_coupling_size_MHz": 6.77, "highest_NQR_line_MHz": 1.99}, "O8": {"Vzz_1e21_V_per_m2": 9.86, "asymmetry": 0.2, "isotope": "17O", "quadrupole_coupling_size_MHz": 6.11, "highest_NQR_line_MHz": 1.82}, "O9": {"Vzz_1e21_V_per_m2": 9.43, "asymmetry": 0.43, "isotope": "17O", "quadrupole_coupling_size_MHz": 5.84, "highest_NQR_line_MHz": 1.69}, "O10": {"Vzz_1e21_V_per_m2": 9.22, "asymmetry": 0.32, "isotope": "17O", "quadrupole_coupling_size_MHz": 5.7, "highest_NQR_line_MHz": 1.68}, "O11": {"Vzz_1e21_V_per_m2": 9.7, "asymmetry": 0.94, "isotope": "17O", "quadrupole_coupling_size_MHz": 6.0, "highest_NQR_line_MHz": 1.6}, "O12": {"Vzz_1e21_V_per_m2": 10.0, "asymmetry": 0.1, "isotope": "17O", "quadrupole_coupling_size_MHz": 6.19, "highest_NQR_line_MHz": 1.85}, "O13": {"Vzz_1e21_V_per_m2": 9.43, "asymmetry": 0.1, "isotope": "17O", "quadrupole_coupling_size_MHz": 5.84, "highest_NQR_line_MHz": 1.75}, "O14": {"Vzz_1e21_V_per_m2": 9.86, "asymmetry": 0.79, "isotope": "17O", "quadrupole_coupling_size_MHz": 6.11, "highest_NQR_line_MHz": 1.67}, "O15": {"Vzz_1e21_V_per_m2": 9.38, "asymmetry": 0.49, "isotope": "17O", "quadrupole_coupling_size_MHz": 5.81, "highest_NQR_line_MHz": 1.67}, "O16": {"Vzz_1e21_V_per_m2": 10.0, "asymmetry": 0.05, "isotope": "17O", "quadrupole_coupling_size_MHz": 6.19, "highest_NQR_line_MHz": 1.86}, "O17": {"Vzz_1e21_V_per_m2": 9.71, "asymmetry": 0.18, "isotope": "17O", "quadrupole_coupling_size_MHz": 6.01, "highest_NQR_line_MHz": 1.79}, "O18": {"Vzz_1e21_V_per_m2": 9.67, "asymmetry": 0.83, "isotope": "17O", "quadrupole_coupling_size_MHz": 5.99, "highest_NQR_line_MHz": 1.63}, "O19": {"Vzz_1e21_V_per_m2": 9.81, "asymmetry": 0.86, "isotope": "17O", "quadrupole_coupling_size_MHz": 6.07, "highest_NQR_line_MHz": 1.64}, "O20": {"Vzz_1e21_V_per_m2": 9.61, "asymmetry": 0.08, "isotope": "17O", "quadrupole_coupling_size_MHz": 5.95, "highest_NQR_line_MHz": 1.78}, "O21": {"Vzz_1e21_V_per_m2": 9.57, "asymmetry": 0.07, "isotope": "17O", "quadrupole_coupling_size_MHz": 5.92, "highest_NQR_line_MHz": 1.77}, "O22": {"Vzz_1e21_V_per_m2": 10.4, "asymmetry": 0.57, "isotope": "17O", "quadrupole_coupling_size_MHz": 6.41, "highest_NQR_line_MHz": 1.82}, "O23": {"Vzz_1e21_V_per_m2": 9.07, "asymmetry": 0.43, "isotope": "17O", "quadrupole_coupling_size_MHz": 5.61, "highest_NQR_line_MHz": 1.63}, "O24": {"Vzz_1e21_V_per_m2": 8.38, "asymmetry": 0.26, "isotope": "17O", "quadrupole_coupling_size_MHz": 5.19, "highest_NQR_line_MHz": 1.54}}}, "structure": {"cell": {"a": 8.256, "b": 8.312, "c": 8.538, "alpha": 117.52, "beta": 92.52, "gamma": 117.96}, "sites": [["Cu", "1a", 0, 0, 0], ["Cu", "1a", 0.1314, 0.704, 0.8443], ["Cu", "1a", 0.4976, 0.0019, 0.5052], ["Ti", "1a", 0.3529, 0.2973, 0.6569], ["Ti", "1a", 0.6376, 0.7106, 0.3567], ["Ti", "1a", 0.8551, 0.2911, 0.1535], ["P", "1a", 0.0531, 0.7903, 0.5388], ["P", "1a", 0.2366, 0.4819, 0.0353], ["P", "1a", 0.4522, 0.2149, 0.2618], ["P", "1a", 0.5395, 0.8067, 0.7611], ["P", "1a", 0.7523, 0.5267, 0.9716], ["P", "1a", 0.931, 0.2136, 0.4705], ["O", "1a", 0.0151, 0.5725, 0.381], ["O", "1a", 0.0496, 0.8164, 0.7256], ["O", "1a", 0.0726, 0.2972, 0.0503], ["O", "1a", 0.1033, 0.2038, 0.5325], ["O", "1a", 0.1754, 0.6015, 0.9895], ["O", "1a", 0.255, 0.9733, 0.562], ["O", "1a", 0.2602, 0.0715, 0.1074], ["O", "1a", 0.3055, 0.3628, 0.8842], ["O", "1a", 0.3923, 0.6444, 0.2313], ["O", "1a", 0.3916, 0.8496, 0.8249], ["O", "1a", 0.4397, 0.1728, 0.4218], ["O", "1a", 0.4822, 0.5736, 0.6961], ["O", "1a", 0.5241, 0.4551, 0.3506], ["O", "1a", 0.564, 0.837, 0.5939], ["O", "1a", 0.5937, 0.3489, 0.7785], ["O", "1a", 0.6144, 0.1912, 0.1943], ["O", "1a", 0.6701, 0.6195, 0.1217], ["O", "1a", 0.7294, 0.014, 0.43], ["O", "1a", 0.7406, 0.9672, 0.9207], ["O", "1a", 0.8179, 0.4058, 0.0213], ["O", "1a", 0.8939, 0.815, 0.4754], ["O", "1a", 0.912, 0.7142, 0.9672], ["O", "1a", 0.9339, 0.1825, 0.278], ["O", "1a", 0.9381, 0.4092, 0.6109]], "relaxed_in": "r²SCAN+U (U = 3 eV on Cu and 1.4 eV on Ti)", "starting_structure": "a calculated one from the Alexandria database"}, "ground_state": {"method": "r²SCAN+U", "program": "dft", "energy_above_hull_meV_per_atom": 45, "magnetic_order": "ferrimagnetic", "kind_of_order_is_decided_in_this_method": false}, "notes_on_the_results": {"notes": ["By Löwdin's projections, Cu1's d orbitals hold 9.18 electrons, and dxy + dx²−y² − (dxz + dyz)/2 − dz² is −0.76, with z along the axis of Vzz; Cu2's d orbitals hold 9.16 electrons, and dxy + dx²−y² − (dxz + dyz)/2 − dz² is +0.74, with z along the axis of Vzz; Cu3's d orbitals hold 9.21 electrons, and dxy + dx²−y² − (dxz + dyz)/2 − dz² is −0.72, with z along the axis of Vzz. These counts move charge from anions to cations, so they compare only between sites with like neighbours, and to about 0.03 electron. A positive imbalance makes Vzz more positive, but uneven p orbitals, which aren't counted, often outweigh it.", "Where the asymmetry is near 1, Vzz's sign and axis say little.", "The remaining notes are on the crystal's structure and ground state.", "The crystal's relaxation began in space group R3 with 36 atoms in the primitive cell, and didn't keep that symmetry.", "Another structure of this formula, one from the Materials Project in space group P2_1/m, lies 21 meV per atom below the crystal.", "The magnetic order is undecided, since the lowest states are too close to rank with confidence.", "The gap depends on the order: in r²SCAN+U and on the same k-points, another state, with opposed spins and no net moment, has a gap that is 0.07 eV wider.", "The electrons with a U may settle in several states, and this is the lowest that a search found in this cell."]}, "run_times": {"this_property": ["r²SCAN+U single point with electric field gradients (36 atoms, 120 k-points, spin-polarised): 4.9 min on 16 vCPUs (Intel Xeon).", "r²SCAN+U single point (36 atoms, 120 k-points, spin-polarised): 5.1 min on 16 vCPUs (Intel Xeon).", "Together these used 2.7 vCPU-hours."]}}